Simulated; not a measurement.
{"formula": "LiCaGdSe3", "space_group": "C2/m", "property": "relaxed structure and formation energy", "method": {"name": "r²SCAN", "program": "dft", "known_error": "On compounds other than oxides and halides in our tests, it missed measured formation enthalpies by 0.06 eV per atom and volumes by 1.6% on average. Its competing phases and elements may have used any of our builds. Put on one zero, their energies agreed within 0.13 meV per atom in nine of ten, but about one magnetic run in fifty ended in another state."}, "notes": ["A learned potential took the relaxation's first steps, and DFT finished it. No distortion of lower symmetry was looked for, except any that an order of spins or orbitals brings, so the crystal may be unstable against one.", "The hull is built from a list of measured and predicted phases of these elements, in the same method. Most of those were relaxed by a learned potential and then loosely by DFT, which in a few left the potential's cell as it was.", "A label such as Se1 counts that element's sites, in the structure's order.", "Our list of phases has no other structure of this formula, so none was compared.", "The gap in r²SCAN is typically 20 to 30% too narrow, by our tests.", "r²SCAN can choose the wrong magnetic order, or give one to a crystal that really has none."], "structure": {"cell": {"a": 17.705, "b": 4.05, "c": 8.465, "beta": 104.19}, "sites": [["Li", "4i", 0.0013, 0, 0.7002], ["Ca", "4i", 0.37, 0, 0.9356], ["Gd", "4i", 0.3338, 0, 0.4061], ["Se", "2a", 0, 0, 0], ["Se", "2d", 0, 0.5, 0.5], ["Se", "4i", 0.1662, 0, 0.3488], ["Se", "4i", 0.177, 0, 0.8335]], "relaxed_in": "r²SCAN", "before_relaxation": {"source": "a calculated one from the Open Quantum Materials Database", "space_group": "C2/m", "cell": {"a": 17.681, "b": 4.054, "c": 8.483, "beta": 104.33}, "sites": [["Li", "4i", 0.003, 0, 0.7004], ["Ca", "4i", 0.3699, 0, 0.9367], ["Gd", "4i", 0.3335, 0, 0.4072], ["Se", "2a", 0, 0, 0], ["Se", "2d", 0, 0.5, 0.5], ["Se", "4i", 0.1653, 0, 0.3474], ["Se", "4i", 0.1775, 0, 0.8335]]}}, "values": {"formation_energy_eV_per_atom": -2.006, "energy_above_hull_meV_per_atom": 49, "cohesive_energy_eV_per_atom": 4.55, "band_gap_eV": 1.58, "gap_is_direct": false, "least_direct_gap_eV": 1.83, "density_g_per_cm3": 4.98, "volume_Å3_per_atom": 24.52, "magnetic_order": "antiferromagnetic", "kind_of_order_is_decided_in_this_method": true, "net_moment_μB_per_formula_unit": 0.0, "dimensions_of_bonding": 3, "is_polar": false, "nearest_neighbours_Å": {"Li–Se": 2.54, "Gd–Se": 2.84, "Ca–Se": 3.01}, "neighbours": {"Li": "5 Se at 2.54 to 3.04 Å", "Ca": "7 Se at 3.01 to 3.31 Å", "Gd": "6 Se at 2.84 to 2.90 Å [GdSe₆ octahedron, angles 87 to 95°]", "Se1": "2 Li at 2.54 Å (180° apart) and 4 Ca at 3.01 Å", "Se2": "4 Li at 2.64 Å and 2 Gd at 2.85 Å", "Se3": "3 Gd (1 at 2.89 and 2 at 2.90 Å), 1 Li at 2.89 Å and 2 Ca at 3.09 Å", "Se4": "2 Gd at 2.84 Å, 1 Li at 3.04 Å and 3 Ca (2 at 3.07 and 1 at 3.31 Å)"}, "shortest_distances_of_other_pairs_Å": {"Li–Li": 3.38, "Li–Gd": 3.84, "Li–Ca": 3.92}, "lowest_mixture_of_other_formulas": [{"formula": "LiGdSe2", "space_group": "R-3m", "share_of_atoms": 0.667, "formation_energy_eV_per_atom": -1.92, "structure_is_from": "the Materials Project"}, {"formula": "CaSe", "space_group": "Fm-3m", "share_of_atoms": 0.333, "formation_energy_eV_per_atom": -2.324, "structure_is_from": "the Materials Project"}], "energy_above_that_mixture_meV_per_atom": 49}, "notes_on_the_results": {"notes": ["Through its 5 Se, Li shares edges with 1 Li, 4 Ca and 4 Gd, and corners with 5 Li (Li–Se–Li 100 to 180°), 1 Ca and 1 Gd. Through its 7 Se, Ca shares faces with 2 Ca, edges with 4 Li, 3 Ca and 4 Gd, and corners with 1 Li, 2 Ca and 4 Gd. Through its 6 Se, Gd shares edges with 4 Li, 4 Ca and 4 Gd, and corners with 1 Li, 4 Ca and 1 Gd (Gd–Se–Gd 180°).", "The formation energy is relative to bcc Li, fcc Ca, ferromagnetic hcp Gd and trigonal Se.", "The band gap is indirect, from Γ to the zone-boundary point k = (1, 0, 0). The least direct gap lies at Γ. Here k is in the reciprocal axes of the conventional cell."]}, "run_times": {"relaxation_and_ground_state": ["The learned potential PET-OMat, first guess at the structure, which DFT may not use (12 atoms): 7 s on 4 vCPUs (Intel Xeon).", "r²SCAN single point, 11 runs (spin-polarised): from 14 s (12 atoms, 24 k-points, light settings) to 33 s (24 atoms, 12 k-points, light settings) on 4 vCPUs (Intel Xeon), summing to 4.8 min.", "r²SCAN single point, 4 runs (spin-polarised): from 14 s (24 atoms, 18 k-points, light settings) to 25 s (12 atoms, 135 k-points) on 16 vCPUs (Intel Xeon), summing to 73 s.", "r²SCAN relaxation (12 atoms, 36 k-points, spin-polarised, 7 steps): 20 s on 16 vCPUs (Intel Xeon).", "r²SCAN single point with band energies, 2 runs (12 atoms, 135 k-points, spin-polarised): 43 s (bands at 10 k-points) and 47 s (bands at 86 k-points) on 16 vCPUs (Intel Xeon).", "Together these used 68 vCPU-minutes."]}}